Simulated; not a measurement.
{"formula": "BaSnS2", "space_group": "P2_1/c", "property": "Seebeck coefficient against doping and temperature", "of": {"carriers": "electrons"}, "method": {"name": "Boltzmann equation at a constant relaxation time, on r²SCAN's bands with spin–orbit coupling and without rVV10", "program": "The DFT code and BoltzTraP2 26.3.1", "known_error": "In our only tests with gaps over 1 eV in r²SCAN, on three oxides and TiCoSb, whose gaps reach 2.2 eV, it fell short of all 14 measured coefficients, typically by a third. Our checks add no k-points between the lines that a note describes, so a value can occasionally be off by several times what they show, above all where many bands cross near an edge, as in a supercell."}, "notes": ["Each mass is that of one parabolic band with as many electrons and the same conductivity or Seebeck coefficient.", "The values without an axis are for grains of all orientations side by side. In so low a symmetry the axes are the conductivity's principal ones, which are found anew at each doping and temperature.", "While one sign of carrier conducts, the coefficient depends on how the relaxation time changes with energy, and not on its length. The second set of values has scattering in proportion to the density of states, which in doped crystals missed measurements by more, nearly always falling short, and sometimes had the wrong sign.", "Doping only moves the Fermi level in the static crystal's bands, which is crude at 10²¹ per cm³. Phonon drag and polarons are left out, and whether the crystal can be so doped or so heated isn't calculated.", "The remaining notes are on the crystal's structure and ground state.", "The gap in r²SCAN+rVV10 is typically 20 to 30% too narrow, by our tests."], "values": {"net_doping_per_cm3": [1e+18, 1e+19, 1e+20, 1e+21], "seebeck_coefficient_microvolt_per_K": {"300 K": [-509, -314, -148, -47], "600 K": [-622, -424, -236, -85], "900 K": [-683, -485, -291, -121]}, "seebeck_coefficient_with_scattering_by_density_of_states_microvolt_per_K": {"300 K": [-450, -255, -86, -14], "600 K": [-542, -345, -159, -29], "900 K": [-600, -403, -211, -54]}, "seebeck_coefficient_by_axis_microvolt_per_K": {"best conducting": {"300 K": [-497, -302, -133, -41], "600 K": [-604, -406, -220, -79], "900 K": [-666, -468, -276, -111]}, "second": {"300 K": [-551, -358, -193, -58], "600 K": [-670, -472, -276, -97], "900 K": [-715, -517, -319, -130]}, "third": {"300 K": [-510, -314, -139, -24], "600 K": [-603, -406, -216, -67], "900 K": [-668, -471, -278, -132]}}, "conductivity_over_relaxation_time_1e18_per_ohm_m_s": {"300 K": [0.039, 0.39, 4.0, 36], "600 K": [0.039, 0.39, 3.8, 32], "900 K": [0.035, 0.35, 3.5, 29]}, "conductivity_over_relaxation_time_by_axis_1e18_per_ohm_m_s": {"best conducting": {"300 K": [0.079, 0.79, 7.5, 53], "600 K": [0.069, 0.69, 6.6, 48], "900 K": [0.058, 0.58, 5.6, 43]}, "second": {"300 K": [0.021, 0.22, 2.8, 45], "600 K": [0.032, 0.32, 3.5, 40], "900 K": [0.035, 0.35, 3.6, 35]}, "third": {"300 K": [0.016, 0.16, 1.6, 10], "600 K": [0.015, 0.15, 1.4, 9.2], "900 K": [0.012, 0.12, 1.2, 8.7]}}, "undoped_seebeck_coefficient_microvolt_per_K": {"900 K": -226}, "undoped_seebeck_coefficient_with_scattering_by_density_of_states_microvolt_per_K": {"900 K": -142}, "undoped_seebeck_coefficient_by_axis_microvolt_per_K": {"best conducting": {"900 K": -435}, "second": {"900 K": -399}, "third": {"900 K": 400}}, "undoped_conductivity_over_relaxation_time_1e18_per_ohm_m_s": {"900 K": 2.5e-05}, "undoped_conductivity_over_relaxation_time_by_axis_1e18_per_ohm_m_s": {"best conducting": {"900 K": 3.6e-05}, "second": {"900 K": 2.1e-05}, "third": {"900 K": 1.8e-05}}, "undoped_carriers_of_each_sign_per_cm3": {"900 K": 410000000000000.0}, "fermi_level_above_the_conduction_band_bottom_eV": {"300 K": [-0.08, -0.02, 0.06, 0.25], "600 K": [-0.23, -0.11, 0.02, 0.23], "900 K": [-0.41, -0.23, -0.04, 0.2]}, "conductivity_mass_in_electron_masses": {"300 K": [0.72, 0.72, 0.71, 0.79], "600 K": [0.73, 0.73, 0.73, 0.87], "900 K": [0.8, 0.8, 0.82, 0.98]}, "seebeck_mass_in_electron_masses": {"300 K": [1.1, 1.1, 1.3, 1.6], "600 K": [1.4, 1.4, 1.4, 1.5], "900 K": [1.4, 1.4, 1.5, 1.5]}, "highest_power_factor_over_relaxation_time_1e10_W_per_m_K2_s": {"300 K": 10, "600 K": 29, "900 K": 45}, "doping_at_that_power_factor_per_cm3": {"300 K": 3e+20, "600 K": 4e+20, "900 K": 6e+20}, "seebeck_coefficient_at_that_power_factor_microvolt_per_K": {"300 K": -94, "600 K": -137, "900 K": -156}, "with_a_coefficient_of_at_least_100_microvolt_per_K": {"highest_power_factor_over_relaxation_time_1e10_W_per_m_K2_s": {"300 K": 10}, "doping_at_that_power_factor_per_cm3": {"300 K": 3e+20}, "seebeck_coefficient_at_that_power_factor_microvolt_per_K": {"300 K": -101}}, "gap_of_these_bands_eV": 2.03}, "structure": {"cell": {"a": 6.102, "b": 12.155, "c": 6.262, "beta": 97.26}, "sites": [["Ba", "4e", 0.063, 0.1188, 0.2594], ["Sn", "4e", 0.4527, 0.6317, 0.6979], ["S", "4e", 0.1311, 0.125, 0.7669], ["S", "4e", 0.4221, 0.6605, 0.1061]], "relaxed_in": "r²SCAN+rVV10", "starting_structure": "a measured one from the Crystallography Open Database"}, "ground_state": {"method": "r²SCAN+rVV10", "program": "dft", "energy_above_hull_meV_per_atom": 0, "magnetic_order": "none"}, "notes_on_the_results": {"notes": ["The bands have a gap of 2.03 eV, against a gap of 2.05 eV without spin–orbit coupling.", "The sums count the calculated bands' states within 1.2 eV of the band edges, with BoltzTraP2's limit on the Fermi function's argument (fd._FD_XMAX) set to 60. For the second set, our script finds the mean squared velocity at each energy in bins of 0.005 meV, on up to eight randomly shifted k-meshes.", "BoltzTraP2 interpolated the bands from 1,629 k-points that symmetry leaves distinct, and misses further points near the edges by about 1 meV. The crystal's lattice planes lie up to 12.2 Å apart, so each k-point near a band edge was put on a line of 16 across the zone, at right angles to those planes. As a check, the sums were repeated with lines of half as many, and with a Fourier series that is smoother from one line to the next, each time with other random shifts. That changes the given tables of Seebeck coefficients and conductivities by 2% or less, with a coefficient's size taken as at least 86 μV/K and at most 500.", "The undoped values hang on the gap, and the coefficient above all on the assumption that electrons and holes have the same relaxation time. At 900 K they hold only for a perfect crystal, since a real one's defects can outnumber so few carriers. At 300 and 600 K so few carriers cross the gap that they aren't given.", "The highest power factor is sought among the dopings of 10¹⁷ to 10²¹ per cm³ that give the coefficient the carriers' own sign, and leave the Fermi level within 0.5 eV of the gap. At 300 K its coefficient is under 100 μV/K in size, so the carriers' own conduction of heat would leave a poor thermoelectric."]}, "run_times": {"this_property": ["r²SCAN single point (16 atoms, 20 k-points): 9 s on 4 vCPUs (AMD EPYC).", "r²SCAN single point (16 atoms, 84 k-points): 9 s on 16 vCPUs (AMD EPYC).", "r²SCAN single point with band energies, 3 runs (16 atoms, 20 k-points): from 9 s (bands at 33 k-points) to 11 s (bands at 64 k-points) on 16 vCPUs (AMD EPYC), summing to 30 s.", "r²SCAN single point with band energies (16 atoms, 20 k-points, bands at 11 k-points): 15 s on 4 vCPUs (AMD EPYC).", "r²SCAN+SOC single point with band energies, 9 runs (16 atoms, 20 k-points): from 44 s (bands at 33 k-points) to 5.2 min (bands at 216 k-points) on 16 vCPUs, summing to 31 min.", "BoltzTraP2, band interpolation and Boltzmann transport, 3 runs (16 atoms, 14 bands): from 14 s (846 irreducible k-points) to 31 s (1,629 irreducible k-points) on 4 vCPUs (AMD EPYC), summing to 71 s.", "Together these used 8.4 vCPU-hours."]}}